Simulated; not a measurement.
{"formula": "BiTiNbO6", "space_group": "P-31c", "property": "Bader charges", "method": {"name": "r²SCAN, with Bader's analysis of the density", "program": "our DFT code", "known_error": "In our tests on over 100 crystals, our DFT code's and VASP's mean charges of an element differed by 0.01 e in the median, and by about 0.3 e at most, in perchlorates, where our DFT code's match a calculation with all the electrons."}, "notes": ["A Bader charge is not an oxidation state: in a salt it's usually smaller, and in an alloy it also counts how the atoms share the space.", "Our own script averages the atoms' charges, and gives any maximum of the density on a bond between two like atoms of a non-metal or metalloid to those atoms.", "The values leave out spin–orbit coupling.", "The remaining notes are on the crystal's structure and ground state.", "With spin–orbit coupling a gap in r²SCAN is usually too narrow, so it needn't be nearer the real one than the gap without."], "values": {"mean_charges_e": {"Bi": 2.12, "Ti": 2.34, "Nb": 2.86, "O": -1.22}, "mean_basin_volumes_Å3": {"Bi": 17.7, "Ti": 6.8, "Nb": 8.9, "O": 13.8}}, "structure": {"cell": {"a": 5.216, "c": 9.884}, "sites": [["Bi", "2b", 0, 0, 0], ["Ti", "2c", "1/3", "2/3", 0.25], ["Nb", "2d", "2/3", "1/3", 0.25], ["O", "12i", 0.0036, 0.3707, 0.1412]], "relaxed_in": "r²SCAN", "starting_structure": "a calculated one from the Alexandria database"}, "ground_state": {"method": "r²SCAN", "program": "our DFT code", "energy_above_hull_meV_per_atom": 21, "magnetic_order": "none"}, "notes_on_the_results": {"notes": ["The remaining notes are on the crystal's structure and ground state.", "Another structure of this formula, one from the Materials Project in space group P1, lies 11 meV per atom below the crystal.", "Without spin–orbit coupling, a wide gap in r²SCAN of an oxide of Bi is typically within about 10% of the measured edge of absorption."]}, "run_times": {"this_property": ["Our DFT code, r²SCAN single point with Bader charges (18 atoms, 196 k-points): 24 s on 4 vCPUs (Intel Xeon)."]}}